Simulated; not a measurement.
{"formula": "Ca2MnGe2", "space_group": "C2/m", "property": "magnetic moments under pressure", "method": {"name": "r²SCAN, from cells of slightly less and more volume with the shape and atoms relaxed, at 0 K", "program": "dft", "known_error": "In our tests of r²SCAN on three strongly magnetic metals, the net moment's fall with pressure was within 12% of the measured one in two of them, but three times too small in YFe₂, and in 29 crystals whose d ln m/d ln V was 1 or more, another meta-GGA found no magnetic order in half, and typically differed by a factor of two in the rest."}, "notes": ["The remaining notes are on the crystal's structure and ground state.", "r²SCAN can give a metal moments that are too large, or that the real one lacks, and can choose the wrong order."], "caution": "The crystal's structure or ground state is in some doubt; see the notes after the results.", "values": {"log_moment_slope_with_log_volume": 0.32, "hydrostatic_bulk_modulus_GPa": 54.4}, "structure": {"cell": {"a": 11.105, "b": 4.424, "c": 10.515, "beta": 119.56}, "sites": [["Ca", "4i", 0.0073, 0, 0.1784], ["Ca", "4i", 0.1815, 0, 0.6041], ["Mn", "4i", 0.2794, 0, 0.1264], ["Ge", "4i", 0.3628, 0, 0.9364], ["Ge", "4i", 0.4877, 0, 0.6184]], "relaxed_in": "r²SCAN", "starting_structure": "a calculated one from the Alexandria database"}, "ground_state": {"method": "r²SCAN", "program": "dft", "energy_above_hull_meV_per_atom": 50, "magnetic_order": "antiferromagnetic"}, "notes_on_the_results": {"notes": ["With 2% less and more volume (steps of 0.02 in ln V), and the shape and atoms relaxed, in the same magnetic order, the pressure changes by +1.14 and −1.04 GPa, which is a bulk modulus of 54.4 GPa. Each 1% of volume changes a by 0.42%, b by 0.28% and c by 0.32%, and the angles too.", "The integral of the spin density's size, which is 0.94 μB per atom, changes by −0.67% when squeezed and by +0.63% when stretched, so d ln m/d ln V is 0.32.", "The remaining notes are on the crystal's structure and ground state.", "Against the structure on which the magnetic orders were first compared, the lowest one's relaxation strains the crystal by up to 1.3% and shifts atoms by up to 0.09 Å."]}, "run_times": {"this_property": ["r²SCAN relaxation in a fixed cell, 7 runs (20 atoms, 216 k-points, spin-polarised): from 55 s to 3.2 min (both of those: 4 steps) on 16 vCPUs, summing to 11 min."]}}